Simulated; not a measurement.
{"formula": "Ag7AsS6", "space_group": "P2_13", "property": "the band gap in the modified Becke–Johnson potential, a semilocal stand-in for a hybrid", "method": {"name": "the mBJ potential, starting from the crystal as relaxed in r²SCAN", "program": "VASP 6.6.1", "run_in": "mBJ", "in_general": "Tran and Blaha's potential (2009) is made for gaps. It is self-consistent on the ground state's structure and magnetic order, without spin–orbit coupling. In our tests against measured gaps, it erred by 0.2 eV without bias for 29 common s–p semiconductors, where r²SCAN was 0.55 too low. mBJ averaged 0.7 too low for wide-gap insulators, 0.4 for empty d shells and 1.3 for copper(I). Open d shells can be far off. VASP gives the potential and its levels, and our own scripts find the band edges.", "caveats": ["The authors of mBJ fitted its two parameters to the measured band gaps of 23 solids, and this crystal may have been among them."]}, "structure": {"cell": {"a": 10.51}, "sites": [["Ag", "4a", 0.349, 0.349, 0.349], ["Ag", "12b", 0.0126, 0.2792, 0.0097], ["Ag", "12b", 0.0742, 0.8998, 0.7353], ["As", "4a", 0.7482, 0.7482, 0.7482], ["S", "4a", 0.217, 0.217, 0.217], ["S", "4a", 0.4819, 0.4819, 0.4819], ["S", "4a", 0.8691, 0.8691, 0.8691], ["S", "12b", 0.1294, 0.1219, 0.8631]], "relaxed_in": "r²SCAN", "starting_structure": "a measured one from the Crystallography Open Database"}, "values": {"band_gap_in_mBJ_in_eV": 1.14, "excess_of_the_least_direct_gap_over_the_band_gap_in_mBJ_in_eV": 0.02}, "notes_on_the_results": {"notes": ["Band gap in mBJ, by VASP, on the structure that r²SCAN gave: 1.14 eV, indirect, from a point near k = (0.39, 0.39, 0.39) to Γ. The least direct gap is 1.16 eV, at Γ. Here k is in the reciprocal axes of the conventional cell.", "The potential's strength c, which follows from the cell's mean of |∇ρ|/ρ, is 1.28. Becke and Johnson's own potential has c = 1.", "Band gap in r²SCAN itself, by our DFT code in the ground state: 0.83 eV, direct, at Γ."]}, "run_times": {"this_calculation": ["VASP, mBJ ground state and band-edge search (56 atoms, 3×3×3 k-mesh): 2.0 h on 16 vCPUs (Intel Xeon)."]}}